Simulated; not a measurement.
{"formula": "LiZnP", "space_group": "F-43m", "property": "relaxed structure and ground state", "method": {"name": "r²SCAN+D4", "program": "dft", "in_general": "The crystal is relaxed with density functional theory in a plane-wave PAW code, using r²SCAN+D4, with spin. That is r²SCAN, a meta-GGA functional, with the D4 correction for dispersion forces. DFT starts from a learned potential's guess (PET-MAD or PET-OMat) where that lies near the starting structure, and from the starting structure too where the guess goes far. A few collinear magnetic orders are tried wherever a moment survives, and the relaxation keeps the starting symmetry unless such an order lowers it. All this is at 0 K, for perfectly ordered crystals, without zero-point energy, spin–orbit coupling or a Hubbard U. D4 adds an attraction between pairs of atoms, whose strength goes by their elements, their numbers of neighbours and their estimated charges, and a term for triples. For many elements the pairs' strength can change abruptly with the number of neighbours, which put steps of up to 40 meV per atom in the energies of their measured crystals as we scaled the cells. Such steps turned up with Be, Na, Mg, K, Ca, Cr, Mn, Fe, Co, Ni, Rb, Sr, Tc, Ru, Pd, In, Sn, Cs, Ba, Eu, Re, Os, Tl and Pb, though seldom with some of them. Smaller ones, of up to about 7 meV per atom, also turned up with some of the other elements, most often Mo and W."}, "values": {"volume_Å3_per_atom": 15.29, "density_g_per_cm3": 3.74, "formation_energy_eV_per_atom": -0.653, "band_gap_eV": 1.56, "least_direct_gap_eV": 2.24, "magnetic_order": "none"}, "structure": {"cell": {"a": 5.683}, "sites": [["Li", "4a", 0, 0, 0], ["Zn", "4b", 0.5, 0.5, 0.5], ["P", "4c", 0.25, 0.25, 0.25]], "relaxed_in": "r²SCAN+D4", "starting_structure": "a measured one from the Crystallography Open Database", "before_relaxation": {"space_group": "F-43m", "cell": {"a": 5.779}, "sites": [["Li", "4a", 0, 0, 0], ["Zn", "4b", 0.5, 0.5, 0.5], ["P", "4c", 0.25, 0.25, 0.25]]}}, "measured": ["Measured at an unlisted temperature: a = 5.779 Å (Monatshefte für Chemie 80, 734, 1949; COD 1538772). The relaxed volume is 4.9% smaller."], "notes_on_the_results": {"notes": ["Relaxed LiZnP: space group F-43m, 3 atoms in the primitive cell, 15.29 Å³ per atom, 3.74 g/cm³", "Neighbours: Li has 4 P at 2.46 Å and 6 Zn at 2.84 Å [LiP₄ tetrahedron]. Zn has 4 P at 2.46 Å and 6 Li at 2.84 Å [ZnP₄ tetrahedron]. P has 4 Zn at 2.46 Å and 4 Li at 2.46 Å [PZn₄Li₄ cube].", "Formation energy: −0.653 eV per atom, from bcc Li (space group Im-3m), hcp Zn (space group P6_3/mmc) and black P (space group Cmce; measured enthalpies start from red P or else from white P, which lies higher).", "Magnetism: no moments survive from a start with parallel spins.", "Band gap (r²SCAN+D4): 1.56 eV, indirect, from Γ to X. The least direct gap is 2.24 eV, at Γ."]}, "run_times": {"this_calculation": ["r²SCAN+D4 single point, 2 runs (3 atoms): 3 s (9×9×9 k-mesh) and 4 s (6×6×6 k-mesh, spin-polarised) on 4 vCPUs (AMD EPYC).", "r²SCAN+D4 relaxation (3 atoms, 6×6×6 k-mesh, 4 steps): 4 s on 4 vCPUs (AMD EPYC).", "r²SCAN+D4 single point with band energies, 2 runs (3 atoms, 6×6×6 k-mesh): 3 s (bands at 52 k-points) and 3 s (bands at 5 k-points) on 4 vCPUs (AMD EPYC).", "Together these used 68 vCPU-seconds."]}}